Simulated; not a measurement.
{"formula": "DyNiSb", "space_group": "F-43m", "property": "the band gap in LAK, TASK, mTASK or HLE17, semilocal stand-ins for a hybrid", "method": {"name": "a meta-GGA made for gaps, starting from the crystal as relaxed in r²SCAN", "program": "VASP 6.6.1", "settings": {"functional": "HLE17"}, "run_in": "HLE17", "in_general": "Each meta-GGA is self-consistent on the ground state's structure and magnetic order, without spin–orbit coupling. In our tests against measured gaps, mean errors for s–p semiconductors and wide-gap insulators were: TASK +0.1 and −0.5 eV, mTASK +0.4 and +0.5, LAK −0.2 and −2.4, HLE17 −0.3 and −1.7, and r²SCAN −0.6 and −2.5. All were low for oxides with empty d shells, and TASK averaged −0.7 in oxides and fluorides. VASP gives the levels, and our own scripts find the band edges. Any check in GPAW calls Libxc through a wrapper of our own for LAK and HLE17, and makes some of its PAW files afresh.", "caveats": ["HLE17's authors scaled its exchange and correlation empirically, partly to match semiconductors' measured band gaps, and this crystal may have been among those used.", "Our PAW files hold the 4f electrons of Dy in the core, as those of a trivalent ion, so its 4f moments and levels are left out unless a method treats that shell by name."]}, "values": {"band_gap_in_HLE17_in_eV": 0.2, "excess_of_the_least_direct_gap_over_the_band_gap_in_HLE17_in_eV": 0.87}, "structure": {"cell": {"a": 6.309}, "sites": [["Dy", "4a", 0, 0, 0], ["Ni", "4c", 0.25, 0.25, 0.25], ["Sb", "4b", 0.5, 0.5, 0.5]], "relaxed_in": "r²SCAN", "starting_structure": "a measured one from the Crystallography Open Database"}, "notes_on_the_results": {"notes": ["Band gap in HLE17, by VASP, on the structure that r²SCAN gave: 0.20 eV, indirect, from Γ to X. The least direct gap is 1.07 eV, at a point near k = (0.12, 0.05, 0). Here k is in the reciprocal axes of the conventional cell.", "Band gap in r²SCAN itself, by our DFT code in the ground state: 0.42 eV, indirect, from Γ to X."]}, "run_times": {"this_calculation": ["VASP, HLE17 ground state and band-edge search (3 atoms, 7×7×7 k-mesh): 72 s on 16 vCPUs (Intel Xeon)."]}}